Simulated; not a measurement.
{"film": "borosilicate glass with four B to 15 Si", "gas": "HCl", "bond": "B–O", "reaction": "B–O + HCl → B–Cl + H–O", "method": "Plane-wave PAW DFT in VASP 6.6.1, at Γ, in fixed periodic cells with one molecule and no spin. The learned potential PET-MAD, with D3(BJ), proposed paths from each bond's roomiest sides, chose the bonds that DFT repeats, and chose the optimiser's steps. r²SCAN+rVV10 converged every minimum and saddle on its own forces at 400 eV, and relaxed down both sides of each saddle. Vibrations, and the energies that an outcome or a doubt quotes, are also at those settings. The other energies are single points at those structures, at 600 eV and with harder PAW datasets for most non-metals, in r²SCAN+rVV10, r²SCAN, rev-vdW-DF2 and PBE0-D3(BJ), of which the last three may prefer other structures. The top and the products were also tried as a triplet and with opposed spins, in r²SCAN+rVV10.", "cells": "The film is modelled by 5 periodic cells, with no surface, which were chosen from 12 for a low energy and a wide gap. Each was built from chosen groups, with no dangling bond, by Wooten, Winer and Weaire's bond switching on our own rough springs, at a chosen 2.12 g/cm³, so its chemistry is assumed, and a deposited film has more defects. The learned potential PET-MAD-S 1.6 then relaxed each, with or without a brief anneal, and kept whichever of 40 or more local disturbances lowered it, and r²SCAN+rVV10 relaxed it to zero stress. This record uses 3 of them, with their atoms relaxed again in VASP.", "atoms_in_a_cell": {"Si": 30, "B": 8, "O": 72}, "check_against_measurements": "These reactions missed our check against the literature, which is thin, and covers only H₂O and H₂ at Si–O, Ge–O, Si–Si and Si–N. With zero-point energies, r²SCAN+rVV10's lowest energies of reaction were 0.5 to 1.6 eV under four measured enthalpies, in silica, a sodium silicate and amorphous silicon, with one sign right. That mean error of 1.1 eV, or 530% of their size, misses both our first mark of 35% and the looser 0.3 eV that replaced it. Looking afterwards, we found each measured value between our lowest and typical ones, so these quickly made cells' most strained bonds are probably weaker than those that such measurements see. Only two of three measured orders were right, as H₂ came out harder to free from silicon than from its nitride. Two barriers met their mark of 25% on average, which says little: H₂'s release from silicon was 36% too high, and SiO₂'s typical barrier for H₂O matched a value that a model only extrapolates from the growth of cracks.", "known_errors": "In 14 such reactions of small molecules, all four functionals put the top too low against CCSD(T), by 0.16 to 0.23 eV on average (12 to 18%). So their agreement doesn't bound the error, and a rate may be 10³ to 10⁴ times too high at 25 °C, though tunnelling would raise the true one. Their energies of reaction were 0.03 to 0.05 eV off (4 to 8%). At 26 bonds in films, none of them a sulphide or selenide, our second DFT code agreed in r²SCAN+rVV10 to about 0.01 eV (1 to 2%). So did a 2×2×2 mesh, but for In₂O₃ and silicon's Si–Si, where it was 0.05 to 0.08 eV higher (3 to 13%). The search can miss the molecule's lowest pose near a bond, which leaves a barrier too low. The rest is by the learned potential. In a cell twice as wide, tops moved by 0.05 eV on average (3%) and products by 0.08 eV (13%), mostly down. The choice of random bonds leaves a typical value unsure by about 0.2 eV (11% of a top, and 27% of an energy of reaction), and a lowest value depends on these cells' few most strained bonds. In eight cases of silicon's compounds with no metal, a search with twice the effort moved no lowest or median top or energy of reaction by over 0.07 eV (7% of their mean size).", "definitions": "The molecule H–Y splits across one of the film's bonds M–X, to give M–Y and X–H. Here M is B, X is O, and Y is the molecule's Cl. Energies over the free gas include the strain of making room in a cell of fixed volume, which a surface would spare, and which can outweigh the bonds' own energies in a dense film or for a large molecule. The molecule reacts alone, inside the film. A second molecule, a surface, a charge or a radical can lower the barrier greatly. Other reactions, as where H goes to an atom that isn't bonded to M, weren't searched, and may be easier or end lower. These products too may lie lower once they have moved further apart. The top is the path's highest saddle, and the barrier counts from the lowest minimum found before it, which is usually the intact molecule near the bond or bound to M. Its way through the film to that minimum isn't included, and may be the slower step. The potential also proposed other forms of the molecule and of the products near the path's two ends, and the ways between those and the path weren't followed. The energy of reaction is that of the products' lowest form found. Where the film relaxed lower once the gas was taken away, energies count from that. Rates are for one bond, by harmonic transition-state theory, with no tunnelling or back reaction. Only the molecule, M, X and X's own H vibrate, none more softly than 60 cm⁻¹. A prefactor goes with the barrier as given, and so holds the zero-point term. The rate at 1 bar is the rate once there times the chance that a molecule is there, in equilibrium with an ideal gas, and free energies have each gas at 1 bar. The film needn't last at these temperatures.", "search": "The cells have 72 such bonds. The potential searched 24 at random, and 24 more whose tops or products were their cell's lowest in a quicker look at the rest. At the random ones it found a saddle at 24. Those counts aren't DFT's.", "summary_eV": {"the lowest top over the free gas": {"r²SCAN+rVV10": 0.42, "r²SCAN": 0.67, "rev-vdW-DF2": 0.45, "PBE0-D3(BJ)": 0.47, "note": "M and X stay bonded."}, "the barrier at the bond with the lowest top": {"r²SCAN+rVV10": 0.88, "r²SCAN": 0.91, "rev-vdW-DF2": 0.9, "PBE0-D3(BJ)": 0.94, "note": "M and X stay bonded."}, "the lowest energy of reaction": {"r²SCAN+rVV10": -0.41, "r²SCAN": -0.2, "rev-vdW-DF2": -0.43, "PBE0-D3(BJ)": -0.43}, "a typical top over the free gas": {"r²SCAN+rVV10": 0.86, "r²SCAN": 1.14, "rev-vdW-DF2": 0.89, "PBE0-D3(BJ)": 0.96, "note": "It's over 3 bonds. M and X stay bonded at 1 of them."}, "a typical barrier": {"r²SCAN+rVV10": 1.06, "r²SCAN": 1.08, "rev-vdW-DF2": 1.01, "PBE0-D3(BJ)": 1.08, "note": "It's over 3 bonds. M and X stay bonded at 1 of them."}, "a typical energy of reaction": {"r²SCAN+rVV10": 0.52, "r²SCAN": 0.79, "rev-vdW-DF2": 0.6, "PBE0-D3(BJ)": 0.57, "note": "It's over 3 bonds. M and X stay bonded at 1 of them."}}, "methods_agree_on": {"the sign of the lowest energy of reaction": true, "the sign of a typical energy of reaction": true, "the order of the bonds' tops": true, "the order of their energies of reaction": true}, "bonds": [{"cell": 1, "atoms_M_and_X": [32, 68], "chosen_for": "being typical", "outcome": "The path has 2 saddles. The barrier counts from another minimum of the molecule's, which lies 0.08 eV under the path's start.", "over_the_free_gas_and_the_bare_film_eV": {"before the top": {"r²SCAN+rVV10": -0.21, "r²SCAN": 0.06, "rev-vdW-DF2": -0.12, "PBE0-D3(BJ)": -0.13}, "top": {"r²SCAN+rVV10": 0.81, "r²SCAN": 1.1, "rev-vdW-DF2": 0.89, "PBE0-D3(BJ)": 0.9}, "products": {"r²SCAN+rVV10": 0.49, "r²SCAN": 0.76, "rev-vdW-DF2": 0.6, "PBE0-D3(BJ)": 0.54}}, "barrier_eV": {"r²SCAN+rVV10": 1.02, "r²SCAN": 1.04, "rev-vdW-DF2": 1.0, "PBE0-D3(BJ)": 1.03}, "r²SCAN+rVV10": {"zero-point_energies_to_add_eV": {"before the top": 0.06, "top": 0.05, "products": 0.13}, "top's_imaginary_wavenumber_with_the_rest_of_the_film_held_per_cm": 283, "each_step's_start,_saddle_and_end_over_the_path's_start,_at_the_search's_settings,_eV": [[0.0, 0.94, 0.74], [0.74, 0.78, 0.7]], "bare_film": {"M's_neighbours_Å": "O 1.35, O 1.37, O 1.37", "X's_neighbours_Å": "B 1.37, Si 1.62", "angles_at_X_from_M_degrees": [131], "distances_Å": {"M–X": 1.37}, "Bader_charges": {"M": 2.43, "X": -1.62}, "gap_at_Γ_eV": {"r²SCAN+rVV10": 6.2, "PBE0-D3(BJ)": 8.24}}, "before the top": {"distances_Å": {"M–X": 1.39, "M–Y": 3.67, "Y–H": 1.31, "X–H": 1.71}, "Bader_charges": {"M": 2.43, "X": -1.61, "Y": -0.41, "H": 0.4}, "Y's_neighbours_Å": "H 1.31", "gap_at_Γ_eV": {"r²SCAN+rVV10": 6.17, "PBE0-D3(BJ)": 8.01}}, "top": {"distances_Å": {"M–X": 1.55, "M–Y": 2.33, "Y–H": 1.77, "X–H": 1.06}, "Bader_charges": {"M": 2.36, "X": -1.54, "Y": -0.65, "H": 0.64}, "gap_at_Γ_eV": {"r²SCAN+rVV10": 5.3, "PBE0-D3(BJ)": 7.08}}, "products": {"distances_Å": {"M–X": 2.84, "M–Y": 1.81, "Y–H": 2.38, "X–H": 0.97}, "Bader_charges": {"M": 2.32, "X": -1.46, "Y": -0.72, "H": 0.66}, "Y's_neighbours_Å": "B 1.81", "gap_at_Γ_eV": {"r²SCAN+rVV10": 6.17, "PBE0-D3(BJ)": 8.04}}, "atoms_about_M_at_the_top_Å": "B(M) 0.00 0.00 0.00; O -1.20 -0.61 -0.08; O 1.17 -0.69 0.09; O(X) -0.05 1.31 0.83; H(H) -0.19 1.91 -0.03; Cl(Y) -0.09 1.53 -1.76; Si -2.25 -1.14 -1.19; Si 2.52 -0.92 -0.78; Si 0.95 1.88 2.04; O -1.84 -0.62 -2.65; O 2.49 1.59 1.64; O 0.54 1.07 3.34; O 0.68 3.46 2.12; O -1.31 4.45 -0.72", "rates": {"25 °C": {"log10_prefactor_per_s": 12.3, "log10_rate_once_there_per_s": -4.9, "log10_rate_at_1_bar_per_s": -9.3, "its_range_over_the_methods": [-14.2, -9.3], "free_energy_of_reaction_eV": 1.06}, "400 °C": {"log10_prefactor_per_s": 12.2, "log10_rate_once_there_per_s": 4.6, "log10_rate_at_1_bar_per_s": -1.3, "its_range_over_the_methods": [-3.5, -1.3], "free_energy_of_reaction_eV": 1.62}, "900 °C": {"log10_prefactor_per_s": 12.2, "log10_rate_once_there_per_s": 7.8, "log10_rate_at_1_bar_per_s": 1.5, "its_range_over_the_methods": [0.3, 1.5], "free_energy_of_reaction_eV": 2.34}}}}, {"cell": 2, "atoms_M_and_X": [32, 72], "chosen_for": "being typical", "outcome": "The path has 2 saddles.", "over_the_free_gas_and_the_bare_film_eV": {"before the top": {"r²SCAN+rVV10": -0.13, "r²SCAN": 0.16, "rev-vdW-DF2": -0.05, "PBE0-D3(BJ)": -0.01}, "top": {"r²SCAN+rVV10": 0.94, "r²SCAN": 1.23, "rev-vdW-DF2": 0.93, "PBE0-D3(BJ)": 1.07}, "products": {"r²SCAN+rVV10": 0.6, "r²SCAN": 0.89, "rev-vdW-DF2": 0.67, "PBE0-D3(BJ)": 0.68}}, "barrier_eV": {"r²SCAN+rVV10": 1.07, "r²SCAN": 1.07, "rev-vdW-DF2": 0.98, "PBE0-D3(BJ)": 1.09}, "r²SCAN+rVV10": {"zero-point_energies_to_add_eV": {"before the top": 0.06, "top": 0.02, "products": 0.12}, "top's_imaginary_wavenumber_with_the_rest_of_the_film_held_per_cm": 468, "each_step's_start,_saddle_and_end_over_the_path's_start,_at_the_search's_settings,_eV": [[0.0, 1.05, 0.74], [0.74, 0.78, 0.77]], "bare_film": {"M's_neighbours_Å": "O 1.35, O 1.36, O 1.37", "X's_neighbours_Å": "B 1.36, Si 1.61", "angles_at_X_from_M_degrees": [143], "distances_Å": {"M–X": 1.36}, "Bader_charges": {"M": 2.43, "X": -1.63}, "gap_at_Γ_eV": {"r²SCAN+rVV10": 6.21, "PBE0-D3(BJ)": 8.25}}, "before the top": {"distances_Å": {"M–X": 1.36, "M–Y": 3.0, "Y–H": 1.29, "X–H": 3.03}, "Bader_charges": {"M": 2.44, "X": -1.64, "Y": -0.32, "H": 0.33}, "Y's_neighbours_Å": "H 1.29", "gap_at_Γ_eV": {"r²SCAN+rVV10": 6.13, "PBE0-D3(BJ)": 7.95}}, "top": {"distances_Å": {"M–X": 1.52, "M–Y": 2.3, "Y–H": 1.69, "X–H": 1.1}, "Bader_charges": {"M": 2.37, "X": -1.55, "Y": -0.62, "H": 0.61}, "gap_at_Γ_eV": {"r²SCAN+rVV10": 5.24, "PBE0-D3(BJ)": 7.02}}, "products": {"distances_Å": {"M–X": 2.25, "M–Y": 1.8, "Y–H": 2.48, "X–H": 0.97}, "Bader_charges": {"M": 2.33, "X": -1.45, "Y": -0.73, "H": 0.66}, "Y's_neighbours_Å": "B 1.80", "gap_at_Γ_eV": {"r²SCAN+rVV10": 5.91, "PBE0-D3(BJ)": 7.76}}, "atoms_about_M_at_the_top_Å": "B(M) 0.00 0.00 0.00; O -1.19 0.66 0.04; O 0.30 -0.93 0.95; O(X) 0.50 -0.31 -1.40; H(H) 1.41 0.29 -1.20; Cl(Y) 1.91 1.27 0.08; B 0.54 -0.84 2.30; Si -1.76 2.07 -0.47; Si -0.12 -0.44 -2.95; O -1.50 0.37 -3.12; O -0.34 -2.03 -3.14; O 1.01 0.20 -3.88; O 1.59 4.10 -0.70", "rates": {"25 °C": {"log10_prefactor_per_s": 13.0, "log10_rate_once_there_per_s": -5.0, "log10_rate_at_1_bar_per_s": -10.9, "its_range_over_the_methods": [-15.8, -10.7], "free_energy_of_reaction_eV": 1.15}, "400 °C": {"log10_prefactor_per_s": 12.6, "log10_rate_once_there_per_s": 4.6, "log10_rate_at_1_bar_per_s": -2.0, "its_range_over_the_methods": [-4.1, -1.9], "free_energy_of_reaction_eV": 1.7}, "900 °C": {"log10_prefactor_per_s": 12.4, "log10_rate_once_there_per_s": 7.8, "log10_rate_at_1_bar_per_s": 1.2, "its_range_over_the_methods": [0.0, 1.3], "free_energy_of_reaction_eV": 2.4}}}}, {"cell": 2, "atoms_M_and_X": [37, 54], "chosen_for": "being typical", "outcome": "The path has one saddle. The barrier counts from another minimum of the molecule's, which lies 0.10 eV under the path's start. M and X stay bonded in the products.", "over_the_free_gas_and_the_bare_film_eV": {"before the top": {"r²SCAN+rVV10": -0.28, "r²SCAN": -0.02, "rev-vdW-DF2": -0.21, "PBE0-D3(BJ)": -0.23}, "top": {"r²SCAN+rVV10": 0.82, "r²SCAN": 1.1, "rev-vdW-DF2": 0.85, "PBE0-D3(BJ)": 0.9}, "products": {"r²SCAN+rVV10": 0.46, "r²SCAN": 0.72, "rev-vdW-DF2": 0.53, "PBE0-D3(BJ)": 0.47}}, "barrier_eV": {"r²SCAN+rVV10": 1.1, "r²SCAN": 1.12, "rev-vdW-DF2": 1.06, "PBE0-D3(BJ)": 1.13}, "r²SCAN+rVV10": {"zero-point_energies_to_add_eV": {"before the top": 0.06, "top": 0.02, "products": 0.12}, "top's_imaginary_wavenumber_with_the_rest_of_the_film_held_per_cm": 397, "bare_film": {"M's_neighbours_Å": "O 1.36, O 1.36, O 1.37", "X's_neighbours_Å": "B 1.36, Si 1.60", "angles_at_X_from_M_degrees": [149], "distances_Å": {"M–X": 1.36}, "Bader_charges": {"M": 2.44, "X": -1.63}, "gap_at_Γ_eV": {"r²SCAN+rVV10": 6.21, "PBE0-D3(BJ)": 8.25}}, "before the top": {"distances_Å": {"M–X": 1.36, "M–Y": 3.3, "Y–H": 1.29, "X–H": 3.8}, "Bader_charges": {"M": 2.44, "X": -1.64, "Y": -0.35, "H": 0.35}, "Y's_neighbours_Å": "H 1.29", "gap_at_Γ_eV": {"r²SCAN+rVV10": 6.05, "PBE0-D3(BJ)": 7.87}}, "top": {"distances_Å": {"M–X": 1.54, "M–Y": 2.3, "Y–H": 1.71, "X–H": 1.09}, "Bader_charges": {"M": 2.37, "X": -1.55, "Y": -0.62, "H": 0.62}, "gap_at_Γ_eV": {"r²SCAN+rVV10": 5.38, "PBE0-D3(BJ)": 7.18}}, "products": {"distances_Å": {"M–X": 1.73, "M–Y": 1.85, "Y–H": 3.18, "X–H": 0.97}, "Bader_charges": {"M": 2.35, "X": -1.47, "Y": -0.73, "H": 0.68}, "Y's_neighbours_Å": "B 1.85", "gap_at_Γ_eV": {"r²SCAN+rVV10": 5.51, "PBE0-D3(BJ)": 7.34}}, "atoms_about_M_at_the_top_Å": "B(M) 0.00 0.00 0.00; O 0.49 -0.04 -1.26; O -1.06 0.78 0.35; O(X) 1.03 -0.17 1.12; H(H) 0.66 -1.18 1.31; Cl(Y) -0.52 -2.16 0.57; Si -2.60 0.36 0.68; Si 1.52 -0.97 -2.11; Si 2.50 0.31 1.70; O -2.62 -0.59 1.99; O 3.41 1.03 0.57; O 2.23 1.36 2.89; O 3.20 -1.02 2.27", "rates": {"25 °C": {"log10_prefactor_per_s": 12.7, "log10_rate_once_there_per_s": -6.0, "log10_rate_at_1_bar_per_s": -9.1, "its_range_over_the_methods": [-13.8, -9.1], "free_energy_of_reaction_eV": 1.01}, "400 °C": {"log10_prefactor_per_s": 12.3, "log10_rate_once_there_per_s": 4.0, "log10_rate_at_1_bar_per_s": -1.2, "its_range_over_the_methods": [-3.3, -1.2], "free_energy_of_reaction_eV": 1.56}, "900 °C": {"log10_prefactor_per_s": 12.1, "log10_rate_once_there_per_s": 7.4, "log10_rate_at_1_bar_per_s": 1.6, "its_range_over_the_methods": [0.4, 1.6], "free_energy_of_reaction_eV": 2.27}}}}, {"cell": 2, "atoms_M_and_X": [37, 62], "chosen_for": "a low top", "outcome": "The path has one saddle. The barrier counts from another minimum of the molecule's, which lies 0.02 eV under the path's start. M and X stay bonded in the products.", "over_the_free_gas_and_the_bare_film_eV": {"before the top": {"r²SCAN+rVV10": -0.46, "r²SCAN": -0.24, "rev-vdW-DF2": -0.46, "PBE0-D3(BJ)": -0.47}, "top": {"r²SCAN+rVV10": 0.42, "r²SCAN": 0.67, "rev-vdW-DF2": 0.45, "PBE0-D3(BJ)": 0.47}, "products": {"r²SCAN+rVV10": 0.09, "r²SCAN": 0.35, "rev-vdW-DF2": 0.17, "PBE0-D3(BJ)": 0.1}}, "barrier_eV": {"r²SCAN+rVV10": 0.88, "r²SCAN": 0.91, "rev-vdW-DF2": 0.9, "PBE0-D3(BJ)": 0.94}, "r²SCAN+rVV10": {"zero-point_energies_to_add_eV": {"before the top": 0.04, "top": 0.01, "products": 0.11}, "top's_imaginary_wavenumber_with_the_rest_of_the_film_held_per_cm": 462, "bare_film": {"M's_neighbours_Å": "O 1.36, O 1.36, O 1.37", "X's_neighbours_Å": "B 1.37, Si 1.62", "angles_at_X_from_M_degrees": [130], "distances_Å": {"M–X": 1.37}, "Bader_charges": {"M": 2.44, "X": -1.63}, "gap_at_Γ_eV": {"r²SCAN+rVV10": 6.21, "PBE0-D3(BJ)": 8.25}}, "before the top": {"distances_Å": {"M–X": 1.38, "M–Y": 4.18, "Y–H": 1.29, "X–H": 2.02}, "Bader_charges": {"M": 2.44, "X": -1.63, "Y": -0.35, "H": 0.34}, "Y's_neighbours_Å": "H 1.29", "gap_at_Γ_eV": {"r²SCAN+rVV10": 6.2, "PBE0-D3(BJ)": 8.14}}, "top": {"distances_Å": {"M–X": 1.51, "M–Y": 2.36, "Y–H": 1.72, "X–H": 1.09}, "Bader_charges": {"M": 2.38, "X": -1.56, "Y": -0.65, "H": 0.63}, "gap_at_Γ_eV": {"r²SCAN+rVV10": 5.42, "PBE0-D3(BJ)": 7.2}}, "products": {"distances_Å": {"M–X": 1.64, "M–Y": 1.89, "Y–H": 2.37, "X–H": 0.97}, "Bader_charges": {"M": 2.35, "X": -1.5, "Y": -0.73, "H": 0.69}, "Y's_neighbours_Å": "B 1.89", "gap_at_Γ_eV": {"r²SCAN+rVV10": 5.62, "PBE0-D3(BJ)": 7.45}}, "atoms_about_M_at_the_top_Å": "B(M) 0.00 0.00 0.00; O 0.08 -0.60 -1.22; O 0.69 -0.45 1.08; O(X) -1.35 0.61 0.30; H(H) -0.97 1.63 0.20; Cl(Y) 0.57 2.28 -0.19; Si 2.11 -0.15 1.76; Si 1.21 -1.42 -2.04; Si -2.82 -0.07 0.71; O -2.50 -1.09 1.92; O -3.41 -0.76 -0.60; O -3.78 1.11 1.22", "rates": {"25 °C": {"log10_prefactor_per_s": 12.3, "log10_rate_once_there_per_s": -2.5, "log10_rate_at_1_bar_per_s": -2.6, "its_range_over_the_methods": [-6.0, -2.6], "free_energy_of_reaction_eV": 0.64}, "400 °C": {"log10_prefactor_per_s": 12.0, "log10_rate_once_there_per_s": 5.4, "log10_rate_at_1_bar_per_s": 2.2, "its_range_over_the_methods": [0.4, 2.2], "free_energy_of_reaction_eV": 1.19}, "900 °C": {"log10_prefactor_per_s": 11.8, "log10_rate_once_there_per_s": 8.1, "log10_rate_at_1_bar_per_s": 3.8, "its_range_over_the_methods": [2.7, 3.8], "free_energy_of_reaction_eV": 1.88}}}}, {"cell": 3, "atoms_M_and_X": [31, 82], "chosen_for": "low products", "outcome": "The path has one saddle. The barrier counts from another minimum of the molecule's, which lies 0.04 eV under the path's start.", "over_the_free_gas_and_the_bare_film_eV": {"before the top": {"r²SCAN+rVV10": -0.43, "r²SCAN": -0.21, "rev-vdW-DF2": -0.44, "PBE0-D3(BJ)": -0.43}, "top": {"r²SCAN+rVV10": 0.56, "r²SCAN": 0.79, "rev-vdW-DF2": 0.53, "PBE0-D3(BJ)": 0.61}, "products": {"r²SCAN+rVV10": -0.41, "r²SCAN": -0.2, "rev-vdW-DF2": -0.43, "PBE0-D3(BJ)": -0.43}}, "barrier_eV": {"r²SCAN+rVV10": 0.99, "r²SCAN": 1.0, "rev-vdW-DF2": 0.97, "PBE0-D3(BJ)": 1.04}, "r²SCAN+rVV10": {"zero-point_energies_to_add_eV": {"before the top": 0.03, "top": -0.01, "products": 0.14}, "top's_imaginary_wavenumber_with_the_rest_of_the_film_held_per_cm": 651, "bare_film": {"M's_neighbours_Å": "O 1.36, O 1.36, O 1.37", "X's_neighbours_Å": "B 1.37, B 1.38", "angles_at_X_from_M_degrees": [130], "distances_Å": {"M–X": 1.37}, "Bader_charges": {"M": 2.44, "X": -1.63}, "gap_at_Γ_eV": {"r²SCAN+rVV10": 6.21, "PBE0-D3(BJ)": 8.28}}, "before the top": {"distances_Å": {"M–X": 1.37, "M–Y": 4.03, "Y–H": 1.29, "X–H": 5.23}, "Bader_charges": {"M": 2.44, "X": -1.63, "Y": -0.32, "H": 0.32}, "Y's_neighbours_Å": "H 1.29", "gap_at_Γ_eV": {"r²SCAN+rVV10": 6.17, "PBE0-D3(BJ)": 8.21}}, "top": {"distances_Å": {"M–X": 1.53, "M–Y": 2.31, "Y–H": 1.66, "X–H": 1.13}, "Bader_charges": {"M": 2.38, "X": -1.55, "Y": -0.62, "H": 0.6}, "gap_at_Γ_eV": {"r²SCAN+rVV10": 5.47, "PBE0-D3(BJ)": 7.28}}, "products": {"distances_Å": {"M–X": 4.01, "M–Y": 1.77, "Y–H": 3.68, "X–H": 0.97}, "Bader_charges": {"M": 2.33, "X": -1.45, "Y": -0.72, "H": 0.65}, "Y's_neighbours_Å": "B 1.77", "gap_at_Γ_eV": {"r²SCAN+rVV10": 6.15, "PBE0-D3(BJ)": 8.03}}, "atoms_about_M_at_the_top_Å": "B(M) 0.00 0.00 0.00; O -1.30 -0.03 0.36; O 0.98 0.18 0.92; O(X) 0.26 0.59 -1.38; H(H) 0.39 -0.47 -1.77; Cl(Y) 0.42 -1.98 -1.10; B -0.39 1.68 -2.05; Si -2.32 0.59 1.43; Si 2.54 0.00 1.22; O -0.38 2.87 0.58; O -1.70 1.66 -2.32; O 0.39 2.72 -2.41", "rates": {"25 °C": {"log10_prefactor_per_s": 12.3, "log10_rate_once_there_per_s": -4.5, "log10_rate_at_1_bar_per_s": -4.5, "its_range_over_the_methods": [-7.6, -4.2], "free_energy_of_reaction_eV": 0.15}, "400 °C": {"log10_prefactor_per_s": 11.7, "log10_rate_once_there_per_s": 4.3, "log10_rate_at_1_bar_per_s": 1.4, "its_range_over_the_methods": [-0.3, 1.6], "free_energy_of_reaction_eV": 0.69}, "900 °C": {"log10_prefactor_per_s": 11.6, "log10_rate_once_there_per_s": 7.3, "log10_rate_at_1_bar_per_s": 3.4, "its_range_over_the_methods": [2.4, 3.5], "free_energy_of_reaction_eV": 1.38}}}}, {"cell": 3, "atoms_M_and_X": [31, 102], "chosen_for": "a low top", "outcome": "The path has one saddle. M and X stay bonded in the products.", "over_the_free_gas_and_the_bare_film_eV": {"before the top": {"r²SCAN+rVV10": -0.43, "r²SCAN": -0.2, "rev-vdW-DF2": -0.42, "PBE0-D3(BJ)": -0.42}, "top": {"r²SCAN+rVV10": 0.51, "r²SCAN": 0.75, "rev-vdW-DF2": 0.49, "PBE0-D3(BJ)": 0.56}, "products": {"r²SCAN+rVV10": 0.04, "r²SCAN": 0.27, "rev-vdW-DF2": 0.01, "PBE0-D3(BJ)": 0.03}}, "barrier_eV": {"r²SCAN+rVV10": 0.94, "r²SCAN": 0.95, "rev-vdW-DF2": 0.9, "PBE0-D3(BJ)": 0.98}, "r²SCAN+rVV10": {"zero-point_energies_to_add_eV": {"before the top": 0.04, "top": 0.0, "products": 0.13}, "top's_imaginary_wavenumber_with_the_rest_of_the_film_held_per_cm": 616, "bare_film": {"M's_neighbours_Å": "O 1.36, O 1.36, O 1.37", "X's_neighbours_Å": "B 1.36, Si 1.60", "angles_at_X_from_M_degrees": [138], "distances_Å": {"M–X": 1.36}, "Bader_charges": {"M": 2.44, "X": -1.62}, "gap_at_Γ_eV": {"r²SCAN+rVV10": 6.21, "PBE0-D3(BJ)": 8.28}}, "before the top": {"distances_Å": {"M–X": 1.37, "M–Y": 3.38, "Y–H": 1.29, "X–H": 2.18}, "Bader_charges": {"M": 2.44, "X": -1.63, "Y": -0.33, "H": 0.34}, "Y's_neighbours_Å": "H 1.29", "gap_at_Γ_eV": {"r²SCAN+rVV10": 6.25, "PBE0-D3(BJ)": 8.2}}, "top": {"distances_Å": {"M–X": 1.5, "M–Y": 2.33, "Y–H": 1.68, "X–H": 1.12}, "Bader_charges": {"M": 2.38, "X": -1.56, "Y": -0.63, "H": 0.61}, "gap_at_Γ_eV": {"r²SCAN+rVV10": 5.28, "PBE0-D3(BJ)": 7.09}}, "products": {"distances_Å": {"M–X": 1.65, "M–Y": 1.86, "Y–H": 2.79, "X–H": 0.99}, "Bader_charges": {"M": 2.36, "X": -1.49, "Y": -0.74, "H": 0.68}, "Y's_neighbours_Å": "B 1.86", "gap_at_Γ_eV": {"r²SCAN+rVV10": 5.28, "PBE0-D3(BJ)": 7.14}}, "atoms_about_M_at_the_top_Å": "B(M) 0.00 0.00 0.00; O 0.20 0.67 -1.17; O 0.90 0.02 1.02; O(X) -1.41 -0.13 0.50; H(H) -1.45 -1.19 0.13; Cl(Y) -0.35 -2.21 -0.64; B -0.42 1.65 -1.90; Si 2.47 -0.05 1.35; Si -2.40 0.61 1.60; O -1.70 0.74 3.03; O -2.80 2.06 1.00; O -3.43 -0.29 -1.67; O -3.63 -0.41 1.68", "rates": {"25 °C": {"log10_prefactor_per_s": 12.3, "log10_rate_once_there_per_s": -3.6, "log10_rate_at_1_bar_per_s": -3.8, "its_range_over_the_methods": [-7.2, -3.2], "free_energy_of_reaction_eV": 0.6}, "400 °C": {"log10_prefactor_per_s": 11.8, "log10_rate_once_there_per_s": 4.7, "log10_rate_at_1_bar_per_s": 1.6, "its_range_over_the_methods": [-0.1, 1.8], "free_energy_of_reaction_eV": 1.19}, "900 °C": {"log10_prefactor_per_s": 11.6, "log10_rate_once_there_per_s": 7.6, "log10_rate_at_1_bar_per_s": 3.4, "its_range_over_the_methods": [2.4, 3.5], "free_energy_of_reaction_eV": 1.93}}}}], "run_times": ["r²SCAN+rVV10 relaxation of the film alone, in VASP, 3 runs (110 atoms): 258 to 313 s each on 16 vCPUs (AMD EPYC).", "a search for the reaction's paths with the learned potential PET-MAD and D3(BJ), 3 runs (112 atoms): 1,811 to 2,163 s each on 8 vCPUs (Intel Xeon).", "r²SCAN+rVV10 search for the saddle and its two sides, in VASP, with the learned potential PET-MAD choosing the steps, 6 runs (112 atoms): 1,788 to 3,508 s each on 16 vCPUs (AMD EPYC, Intel Xeon).", "r²SCAN+rVV10 relaxation of the products, in VASP, with the learned potential PET-MAD choosing the steps, 6 runs (112 atoms): 240 to 826 s each on 16 vCPUs (AMD EPYC, Intel Xeon).", "single points in r²SCAN+rVV10, then rev-vdW-DF2, then r²SCAN, then PBE0-D3(BJ), in VASP, 22 runs (2 to 112 atoms): 176 to 1,898 s each on 16 vCPUs (AMD EPYC, Intel Xeon).", "r²SCAN+rVV10 vibrations of the reacting atoms, by finite differences, in VASP, 24 runs (110 to 112 atoms): 507 to 5,169 s each on 16 vCPUs (AMD EPYC, Intel Xeon).", "r²SCAN+rVV10 single points with no spin, opposed spins and as a triplet, in VASP, 12 runs (112 atoms): 619 to 3,376 s each on 16 vCPUs (AMD EPYC, Intel Xeon).", "r²SCAN+rVV10 relaxation of the film once the gas is taken out, in VASP, with the learned potential PET-MAD choosing the steps, 6 runs (110 atoms): 223 to 506 s each on 16 vCPUs (AMD EPYC, Intel Xeon).", "r²SCAN+rVV10 relaxation and vibrations of the free gas, in VASP (2 atoms): 303 s on 16 vCPUs (Intel Xeon)."]}